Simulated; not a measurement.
{"subject": "Diffusion of Ti along the coincidence interface of Mo(110) with Si-terminated 3C-SiC(111)", "series": ["Solutes and the host's own atoms diffusing along the coincidence interface of Mo(110) with Si-terminated 3C-SiC(111), in which the moving element changes", "Diffusion of Ti along interfaces of Mo (bcc), in which the liner or cap changes"], "method": "Plane-wave PAW r²SCAN, at a cutoff of 450 eV, with no spin–orbit coupling, zero-point energy, tunnelling or entropy. The periodic cell has 150 sites and one defect, 8.2 Å from its images. Its size is fixed, as are the atoms at its second interface, 13.0 Å away through the Mo and 10.1 Å on the other side. The perfect crystal's cell has 128 sites, and meshes that are about as dense. A learned potential proposed the defect's forms and the hops between them, some of several atoms at once, from 4.5 Å into the Mo, where heights are negative, to 1.0 Å beyond the interface. The guest wasn't tried on the sites of the SiC or inside that, where it may lie lower. An optimiser of ours then relaxed on r²SCAN's forces the forms that might be lowest, and the forms and saddles of the lowest routes, aiming at 0.03 eV/Å, on 5 k-points and with a Gaussian smearing of 0.25 eV. Those runs had no spin. For some lesser hop it found only a path that stays under the route's top, and no saddle. Hops in which atoms pass from site to site in a ring round the cell were left out. Each relaxed hop was traced from end to end, in steps that move no atom by more than about 1 Å, so a short one may have no points but its ends and its top. No frequencies were calculated. Each energy is a single point on 30 k-points, with a search for lower electronic states, extrapolated from a smearing of 0.15 eV. There the program solves a few k-points and interpolates to the rest, and the search's trials take a coarser mesh. The other methods are such single points on r²SCAN's deciding structures, on 30 k-points, scaled to their own volume of Mo: PBEsol (390 eV, lengths × 0.9932) and RPBE (390 eV, lengths × 1.008). Lengths, charges and moments are r²SCAN's. A route is a chain of hops that carries Ti on without end, at least partly along the named direction, and its migration barrier is its highest point over that defect's lowest form. A guest and its vacancy or extra atom travel together, within about half the cell's width, so routes on which they part are left out. Each activation energy counts from the lowest state in its own cell, so where the interface binds the mover it can have a higher one than the crystal and still carry more. An activation energy adds the cost of forming that defect from the lowest state of Ti in the same cell, with the host's atoms taken from or given to the perfect crystal.", "known_errors": "In random cases without a gap, a second search, twice as hard and on another potential, changed the easiest direction's value by 0.03 eV on average (2% of the mean value), and by over 0.1 eV in 4 of 32, and the other direction's by 0.02 eV on average (1% of the mean value), and by over 0.1 eV in 3 of 32. In tests, mostly of metals' grain boundaries, a new search in a cell of about twice the area changed the easiest direction's value by 0.15 eV on average (8% of the mean value), and by over 0.1 eV in 7 of 12, and the other direction's by 0.13 eV on average (6% of the mean value), and by over 0.1 eV in 3 of 11. One ordered boundary or interface at 0 K isn't a real one, which is more disordered and has many routes.", "lab_check": "This sort missed its lab check, of activation energies along wires' interfaces. Differences between liners or caps were off by 0.39 eV, or 128% of their measured size. Real liners and caps are often amorphous, and ours are crystals.", "clean_interface": {"method": "r²SCAN", "surface_cells_of_wire_and_partner": [6, 5], "angle_between_their_shortest_lattice_vectors_deg": 19.5, "wire_strain_percent": 0, "partner_principal_strains_percent": [2.3, 0.2], "wire_thickness_A": 13.0, "partner_thickness_A": 10.2, "wire_atoms_in_a_full_layer": 12, "wire_atoms_added_at_the_interface": -2, "wires_outer_layers": [{"atoms": 10, "spacing_from_the_partners_first_layer_A": 1.9}], "pairs_across_the_interface": {"Mo-C": {"shortest_A": 2.52, "within_2.76_A": {"pairs_per_nm2": 11.9, "mean_A": 2.53}}, "Mo-Si": {"shortest_A": 2.52, "within_3.18_A": {"pairs_per_nm2": 35.6, "mean_A": 2.62}}}, "work_of_separation_J_m2": 4.15, "parted_face": "The faces keep the interface's own arrangement or number of atoms, so they aren't both perfect.", "work_of_adhesion_against_a_perfect_face_J_m2": 3.71, "work_of_parting_one_layer_within_the_wire_J_m2": 5.89, "found_by": "learned potentials' searches over translations and the number of the wire's atoms, with the lowest forms relaxed in r²SCAN. The orientation and termination were chosen, and the interface was kept sharp."}, "doubts": ["Some of these results are doubtful; see the notes after them."], "in_the_perfect_crystal": [{"defect": "Ti on a site", "searched": {"PET-MAD": {"starts": 5, "forms": 1}, "r²SCAN": {"forms": 1}}, "forms": [{"form": "A", "Ti": {"neighbours_A": {"Mo": [2.74, 2.74, 2.74, 2.74, 2.74, 2.74, 2.74, 2.74, 3.14, 3.14, 3.14, 3.14, 3.14, 3.14]}, "next_atom_beyond_those_A": 4.46, "Voronoi_volume_A3": 15.8, "from_the_nearest_Mo_site_A": 0.0, "Bader_charge_e": 1.2}, "over_the_lowest_form_eV": {"r²SCAN": 0.0}}], "lowest_form_over_the_lowest_state_of_Ti_here_eV": {"r²SCAN": 0.0, "PBEsol": 0.0, "RPBE": 0.0}}, {"defect": "Ti in place of Mo, with one Mo vacancy", "searched": {"PET-MAD": {"starts": 25, "forms": 8, "paths": 19}, "r²SCAN": {"forms": 7, "paths": 3}}, "forms": [{"form": "A", "Ti": {"neighbours_A": {"Mo": [2.74, 2.74, 2.74, 2.74, 2.74, 2.74, 2.75, 2.75, 3.14, 3.14, 3.14, 3.14, 3.15, 3.15]}, "next_atom_beyond_those_A": 4.46, "Voronoi_volume_A3": 15.8, "from_the_nearest_Mo_site_A": 0.0, "Bader_charge_e": 1.21}, "emptiest_Mo_site_before_it_was_emptied": {"neighbours_A": {"Mo": [2.73, 2.73, 2.73, 2.73, 2.73, 2.73, 2.73, 2.73, 3.15, 3.15, 3.15, 3.15, 3.15, 3.15]}, "next_atom_beyond_those_A": 4.46, "Voronoi_volume_A3": 15.6}, "nearest_atom_to_that_site_now_A": 2.71, "Ti_to_that_A": 6.86, "over_the_lowest_form_eV": {"r²SCAN": 0.0}}, {"form": "B", "Ti": {"neighbours_A": {"Mo": [2.74, 2.74, 2.74, 2.74, 2.74, 2.74, 2.74, 2.74, 3.14, 3.14, 3.14, 3.14, 3.17, 3.17]}, "next_atom_beyond_those_A": 4.46, "Voronoi_volume_A3": 15.8, "from_the_nearest_Mo_site_A": 0.0, "Bader_charge_e": 1.19}, "emptiest_Mo_site_before_it_was_emptied": {"neighbours_A": {"Mo": [2.73, 2.73, 2.73, 2.73, 2.73, 2.73, 2.73, 2.73, 3.15, 3.15, 3.15, 3.15, 3.15, 3.15]}, "next_atom_beyond_those_A": 4.46, "Voronoi_volume_A3": 15.6}, "nearest_atom_to_that_site_now_A": 2.71, "Ti_to_that_A": 6.3, "over_the_lowest_form_eV": {"r²SCAN": 0.02}}, {"form": "C", "Ti": {"neighbours_A": {"Mo": [2.74, 2.74, 2.74, 2.74, 2.74, 2.74, 2.75, 2.75, 3.13, 3.13, 3.13, 3.13, 3.15, 3.15]}, "next_atom_beyond_those_A": 4.45, "Voronoi_volume_A3": 15.8, "from_the_nearest_Mo_site_A": 0.01, "Bader_charge_e": 1.21}, "emptiest_Mo_site_before_it_was_emptied": {"neighbours_A": {"Mo": [2.73, 2.73, 2.73, 2.73, 2.73, 2.73, 2.73, 2.73, 3.15, 3.15, 3.15, 3.15, 3.15, 3.15]}, "next_atom_beyond_those_A": 4.46, "Voronoi_volume_A3": 15.6}, "nearest_atom_to_that_site_now_A": 2.7, "Ti_to_that_A": 4.45, "over_the_lowest_form_eV": {"r²SCAN": 0.05}}, {"form": "D", "Ti": {"neighbours_A": {"Mo": [2.72, 2.72, 2.72, 2.76, 2.76, 2.76, 2.82, 3.09, 3.09, 3.09, 3.18, 3.18, 3.18]}, "next_atom_beyond_those_A": 4.36, "Voronoi_volume_A3": 17.5, "from_the_nearest_Mo_site_A": 0.09, "Bader_charge_e": 1.21}, "emptiest_Mo_site_before_it_was_emptied": {"neighbours_A": {"Mo": [2.73, 2.73, 2.73, 2.73, 2.73, 2.73, 2.73, 2.73, 3.15, 3.15, 3.15, 3.15, 3.15, 3.15]}, "next_atom_beyond_those_A": 4.46, "Voronoi_volume_A3": 15.6}, "nearest_atom_to_that_site_now_A": 2.64, "Ti_to_that_A": 2.64, "over_the_lowest_form_eV": {"r²SCAN": 0.14}}], "lowest_form_over_the_lowest_state_of_Ti_here_eV": {"r²SCAN": 3.07, "PBEsol": 2.99, "RPBE": 2.77}, "main_hops": [{"hop": 1, "between_forms": ["D", "D"], "atoms_that_move_A": [["Ti", 2.55]], "Ti_at_the_top": {"neighbours_A": {"Mo": [2.69, 2.69, 2.69, 2.69, 2.69, 2.69]}, "next_atom_beyond_those_A": 3.38, "Voronoi_volume_A3": 19.6, "Bader_charge_e": 1.18}, "top_over_its_two_ends_eV": {"r²SCAN": [1.12, 1.12]}, "top_over_the_lowest_form_eV": {"r²SCAN": 1.26}}, {"hop": 2, "between_forms": ["C", "D"], "atoms_that_move_A": [["Mo", 2.68]], "Mo_at_the_top": {"neighbours_A": {"Mo": [2.65, 2.65, 2.66, 2.69, 2.69, 2.7]}, "next_atom_beyond_those_A": 3.22, "Voronoi_volume_A3": 19.3, "Bader_charge_e": 0.09}, "top_over_its_two_ends_eV": {"r²SCAN": [1.44, 1.35]}, "top_over_the_lowest_form_eV": {"r²SCAN": 1.49}}], "lowest_route_in_any_direction": {"hops_in_a_repeat": 7, "repeat_A": 2.74, "highest_hop": 2, "migration_barrier_eV": {"r²SCAN": 1.49, "PBEsol": 1.4, "RPBE": 1.32}}}, {"defect": "Ti as an interstitial, or on a site beside an interstitial Mo atom", "not_calculated": "The learned potential put this defect's forms, and any routes that it found, over 1 eV above another's."}], "at_the_interface": [{"defect": "Ti on a site", "searched": {"PET-MAD": {"starts": 27, "forms": 11}, "r²SCAN": {"forms": 5}}, "forms": [{"form": "A", "Ti": {"height_A": -0.95, "neighbours_A": {"C": [2.48], "Si": [2.63, 2.63, 2.64], "Mo": [2.65, 2.67]}, "next_atom_beyond_those_A": 2.99, "Voronoi_volume_A3": 17.1, "from_the_nearest_Mo_site_A": 0.06, "Bader_charge_e": 1.26}, "over_the_lowest_form_eV": {"r²SCAN": 0.0}}, {"form": "B", "Ti": {"height_A": -0.94, "neighbours_A": {"C": [2.48], "Mo": [2.5, 2.83, 2.94, 3.07, 3.1], "Si": [2.58, 2.64, 2.67]}, "next_atom_beyond_those_A": 3.15, "Voronoi_volume_A3": 16.8, "from_the_nearest_Mo_site_A": 0.09, "Bader_charge_e": 1.24}, "over_the_lowest_form_eV": {"r²SCAN": 0.08}}], "lowest_form_over_the_lowest_state_of_Ti_here_eV": {"r²SCAN": 0.0, "PBEsol": 0.0, "RPBE": 0.0}}, {"defect": "Ti in place of Mo, with one Mo vacancy", "not_calculated": "The learned potential put this defect's forms, and any routes that it found, over 1 eV above another's."}, {"defect": "Ti as an interstitial, or on a site beside an interstitial Mo atom", "searched": {"PET-MAD": {"starts": 268, "forms": 103, "paths": 1676}, "r²SCAN": {"forms": 32, "paths": 17, "further_tops_looked_at": 19}}, "forms": [{"form": "A", "Ti": {"height_A": -0.98, "neighbours_A": {"C": [2.54], "Mo": [2.59, 2.87, 2.95, 2.98, 3.01, 3.17], "Si": [2.63, 2.71, 2.77]}, "next_atom_beyond_those_A": 3.22, "Voronoi_volume_A3": 17.0, "from_the_nearest_Mo_site_A": 0.03, "Bader_charge_e": 1.27}, "Mo_atom_farthest_off_a_site": {"height_A": -1.28, "neighbours_A": {"Mo": [2.55, 2.56, 2.62, 2.63, 2.63, 2.96, 3.08], "Si": [2.69, 2.86, 2.94]}, "next_atom_beyond_those_A": 3.22, "Voronoi_volume_A3": 15.3, "from_the_nearest_Mo_site_A": 1.68}, "Ti_to_that_A": 3.22, "host_atoms_well_off_their_sites": 3, "over_the_lowest_form_eV": {"r²SCAN": 0.0}}, {"form": "B", "Ti": {"height_A": -1.0, "neighbours_A": {"Mo": [2.56, 2.88, 2.95, 3.02, 3.02, 3.19, 3.19], "C": [2.56], "Si": [2.61, 2.73, 2.77]}, "next_atom_beyond_those_A": 3.24, "Voronoi_volume_A3": 17.0, "from_the_nearest_Mo_site_A": 0.09, "Bader_charge_e": 1.26}, "Mo_atom_farthest_off_a_site": {"height_A": -1.39, "neighbours_A": {"Si": [2.44], "Mo": [2.51, 2.54, 2.56, 2.58, 2.62]}, "next_atom_beyond_those_A": 2.91, "Voronoi_volume_A3": 15.3, "from_the_nearest_Mo_site_A": 1.42}, "Ti_to_that_A": 3.19, "host_atoms_well_off_their_sites": 3, "over_the_lowest_form_eV": {"r²SCAN": 0.05}}, {"form": "C", "Ti": {"height_A": -0.99, "neighbours_A": {"Si": [2.54, 2.74, 2.93], "Mo": [2.62, 2.71, 2.74, 2.74, 2.87, 2.9, 3.06, 3.13, 3.21], "C": [2.62]}, "next_atom_beyond_those_A": 3.82, "Voronoi_volume_A3": 15.6, "from_the_nearest_Mo_site_A": 0.23, "Bader_charge_e": 1.22}, "Mo_atom_farthest_off_a_site": {"height_A": -1.25, "neighbours_A": {"Mo": [2.5, 2.54, 2.57, 2.67, 2.71, 3.0, 3.02, 3.14], "Si": [2.64, 2.79, 3.08]}, "next_atom_beyond_those_A": 3.26, "Voronoi_volume_A3": 15.1, "from_the_nearest_Mo_site_A": 1.49}, "Ti_to_that_A": 4.47, "host_atoms_well_off_their_sites": 2, "over_the_lowest_form_eV": {"r²SCAN": 0.09}}, {"form": "D", "Ti": {"height_A": -0.9, "neighbours_A": {"C": [2.52], "Si": [2.53, 2.61, 2.85], "Mo": [2.6, 2.61, 2.73, 2.95, 2.96, 3.02, 3.04, 3.25, 3.28]}, "next_atom_beyond_those_A": 3.8, "Voronoi_volume_A3": 15.6, "from_the_nearest_Mo_site_A": 0.29, "Bader_charge_e": 1.21}, "Mo_atom_farthest_off_a_site": {"height_A": -1.3, "neighbours_A": {"Mo": [2.54, 2.57, 2.6, 2.6, 2.61, 2.92, 3.09], "Si": [2.78, 2.86, 2.89]}, "next_atom_beyond_those_A": 3.35, "Voronoi_volume_A3": 15.3, "from_the_nearest_Mo_site_A": 1.74}, "Ti_to_that_A": 4.97, "host_atoms_well_off_their_sites": 3, "over_the_lowest_form_eV": {"r²SCAN": 0.21}}, {"form": "E", "Ti": {"height_A": -1.09, "neighbours_A": {"Si": [2.47, 2.92, 3.13], "Mo": [2.56, 2.57, 2.61, 2.77, 2.86, 2.87, 2.95], "C": [2.77]}, "next_atom_beyond_those_A": 3.25, "Voronoi_volume_A3": 15.3, "from_the_nearest_Mo_site_A": 0.74, "Bader_charge_e": 1.12}, "Mo_atom_farthest_off_a_site": {"height_A": -1.32, "neighbours_A": {"Mo": [2.49, 2.57, 2.59, 2.62, 2.87, 3.12], "Ti": [2.57], "Si": [2.78, 2.81, 2.93]}, "next_atom_beyond_those_A": 3.32, "Voronoi_volume_A3": 15.1, "from_the_nearest_Mo_site_A": 1.69}, "Ti_to_that_A": 2.57, "host_atoms_well_off_their_sites": 2, "over_the_lowest_form_eV": {"r²SCAN": 0.36}}], "lowest_form_over_the_lowest_state_of_Ti_here_eV": {"r²SCAN": 1.81, "PBEsol": 1.99, "RPBE": 1.69}, "main_hops": [{"hop": 1, "between_forms": ["one that isn't listed", "one that isn't listed"], "atoms_that_move_A": [["Mo", 1.34], ["Mo", 1.14], ["Mo", 1.03]], "Mo_at_the_top": {"height_A": -1.22, "neighbours_A": {"Mo": [2.44, 2.49, 2.51, 2.69, 2.75, 3.02], "Si": [2.53, 2.98]}, "next_atom_beyond_those_A": 3.14, "Voronoi_volume_A3": 15.5, "Bader_charge_e": 0.03}, "top": "A saddle that converged only to 0.06 eV/Å.", "top_over_the_lowest_form_eV": {"r²SCAN": 1.09}}, {"hop": 2, "between_forms": ["E", "D"], "atoms_that_move_A": [["Mo", 2.31], ["Ti", 2.24], ["Mo", 1.84], ["Mo", 1.84], ["Mo", 1.05], ["Mo", 0.95]], "Ti_at_the_top": {"height_A": -1.35, "neighbours_A": {"Mo": [2.44, 2.45, 2.57, 2.61, 2.81, 2.86, 2.99, 3.05], "Si": [2.5]}, "next_atom_beyond_those_A": 3.28, "Voronoi_volume_A3": 15.4, "Bader_charge_e": 1.04}, "top_over_its_two_ends_eV": {"r²SCAN": [0.81, 0.96]}, "top_over_the_lowest_form_eV": {"r²SCAN": 1.17}}], "lowest_route_along_[-111]": {"hops_in_a_repeat": 18, "repeat_A": {"[-111]": 2.73, "[1-12]": 7.72}, "highest_hop": 2}, "lowest_route_along_[1-12]": {"hops_in_a_repeat": 18, "repeat_A": {"[-111]": 2.73, "[1-12]": 7.72}, "highest_hop": 2}}], "result": {"in the perfect crystal": {"carried_in_r²SCAN_by": "Ti in place of Mo, with one Mo vacancy", "activation_energy_eV": {"r²SCAN": 4.56, "PBEsol": 4.38, "RPBE": 4.09}}, "along [-111]": {"carried_in_r²SCAN_by": "Ti as an interstitial, or on a site beside an interstitial Mo atom", "activation_energy_eV": {"r²SCAN": 2.98, "PBEsol": 3.03, "RPBE": 2.85}}, "along [1-12]": {"carried_in_r²SCAN_by": "Ti as an interstitial, or on a site beside an interstitial Mo atom", "activation_energy_eV": {"r²SCAN": 2.98, "PBEsol": 3.03, "RPBE": 2.85}}, "segregation_energy_eV_negative_if_bound": {"r²SCAN": -0.19, "PBEsol": -0.12, "RPBE": -0.15}, "easiest_top_over_the_lowest_state_in_the_perfect_crystal_eV": {"r²SCAN": 2.79, "PBEsol": 2.92, "RPBE": 2.7}, "with_the_segregation_energy_counted": {"about": "That difference plus the segregation energy is the change in the activation energy of the flux of Ti, while it's dilute and in equilibrium with the perfect crystal. A strongly bound one soon fills its sites, and then gains less."}, "log10_rates": {"about": "The common logarithm of (kT/h) exp(−E/kT), per second, with that activation energy as E. The prefactor is assumed, and entropies and correlation are left out, so it may be off by a few powers of ten.", "at_100_C": {"perfect crystal": {"r²SCAN": -48.7, "PBEsol": -46.3, "RPBE": -42.3, "spread": 6.4}}, "at_400_C": {"perfect crystal": {"r²SCAN": -21.0, "PBEsol": -19.6, "RPBE": -17.5, "spread": 3.5}}}}, "structures": {"of": "Ti as an interstitial, or on a site beside an interstitial Mo atom, at the interface, relaxed in r²SCAN", "cell_A": [[-2.7286, 7.7175, 0.0], [-10.9142, 0.0, 0.0], [0.1092, -0.5503, 23.1472]], "interface_at_z_A": 11.57, "symbols": "Si Si Si Si Si Si Si Si Si Si C C C C C C C C C C Mo Mo Mo Mo Mo Mo Mo Mo Mo Mo Mo Mo Si Si Si Si Si Si Si Si Si Si C C C C C C C C C C Si Si Si Si Si Si Si Si Si Si C C C C C C C C C C Si Si Si Si Si Si Si Si Si Si C C C C C C C C C C Mo Mo Mo Mo Mo Mo Mo Mo Mo Mo Mo Mo Mo Mo Mo Mo Mo Mo Mo Mo Mo Mo Mo Mo Mo Mo Mo Mo Mo Mo Mo Mo Mo Mo Mo Mo Mo Mo Mo Mo Mo Mo Mo Mo Mo Mo Mo Mo Mo Mo Mo Mo Mo Mo Mo Mo Mo Mo Ti", "lowest_form_A": [[2.73, -4.57, 20.08], [2.73, -1.49, 20.02], [5.46, -6.15, 20.09], [5.44, -3.02, 20.08], [8.15, -7.68, 20.03], [8.19, -4.57, 20.08], [8.18, -1.49, 20.02], [10.92, -6.15, 20.09], [10.9, -3.02, 20.08], [2.69, -7.68, 20.03], [3.64, -3.02, 20.58], [6.36, -7.69, 20.55], [6.38, -4.57, 20.77], [6.39, -1.48, 20.67], [9.07, -6.13, 20.8], [9.09, -3.02, 20.58], [11.82, -7.69, 20.55], [11.84, -4.57, 20.77], [0.93, -1.48, 20.67], [3.62, -6.13, 20.8], [1.3, -2.69, 22.59], [3.32, -7.82, 22.62], [2.3, -5.28, 22.69], [4.06, -2.7, 22.7], [6.01, -7.83, 22.69], [5.06, -5.27, 22.64], [6.76, -2.69, 22.59], [8.78, -7.82, 22.62], [7.76, -5.28, 22.69], [9.51, -2.7, 22.7], [11.47, -7.83, 22.69], [10.52, -5.27, 22.64], [2.62, -7.69, 12.59], [2.6, -4.61, 12.59], [2.57, -1.51, 12.65], [5.44, -6.14, 12.55], [5.32, -3.03, 12.64], [7.99, -7.59, 12.55], [8.0, -4.64, 12.52], [8.04, -1.5, 12.52], [10.8, -6.16, 12.6], [10.74, -3.1, 12.59], [3.56, -6.14, 13.13], [3.5, -3.06, 13.2], [6.24, -7.69, 13.28], [6.25, -4.58, 13.26], [6.23, -1.45, 13.16], [8.97, -6.12, 13.22], [8.93, -3.07, 13.14], [11.72, -7.7, 13.2], [11.71, -4.61, 13.2], [0.76, -1.54, 13.21], [0.81, -1.52, 15.09], [3.57, -6.14, 15.05], [3.55, -3.05, 15.09], [6.28, -7.68, 15.12], [6.28, -4.59, 15.11], [6.28, -1.48, 15.06], [9.01, -6.12, 15.09], [8.99, -3.05, 15.05], [11.74, -7.68, 15.08], [11.74, -4.6, 15.08], [4.46, -7.68, 15.68], [4.46, -4.59, 15.69], [4.49, -1.51, 15.69], [7.2, -6.13, 15.71], [7.2, -3.03, 15.67], [9.94, -7.66, 15.67], [9.93, -4.58, 15.68], [9.92, -1.52, 15.67], [12.66, -6.14, 15.67], [1.74, -3.06, 15.68], [1.77, -3.05, 17.57], [4.5, -7.67, 17.56], [4.49, -4.59, 17.58], [4.51, -1.51, 17.57], [7.22, -6.13, 17.59], [7.23, -3.04, 17.56], [9.96, -7.67, 17.56], [9.95, -4.58, 17.58], [9.95, -1.51, 17.57], [12.68, -6.13, 17.57], [2.69, -1.5, 18.13], [5.4, -6.12, 18.19], [5.44, -3.05, 18.18], [8.17, -7.67, 18.16], [8.14, -4.59, 18.19], [8.14, -1.5, 18.13], [10.87, -6.11, 18.18], [10.89, -3.04, 18.18], [2.7, -7.67, 18.16], [2.68, -4.6, 18.19], [11.31, -3.41, 1.69], [10.43, -0.84, 1.7], [12.25, -5.98, 1.66], [3.12, -3.43, 1.66], [2.21, -0.86, 1.69], [4.06, -6.0, 1.7], [5.85, -3.41, 1.68], [4.97, -0.84, 1.69], [6.79, -5.98, 1.66], [8.57, -3.43, 1.65], [7.67, -0.86, 1.69], [9.52, -6.0, 1.7], [10.44, -4.7, 3.88], [9.53, -2.12, 3.9], [11.35, -7.28, 3.91], [2.24, -4.7, 3.89], [1.35, -2.13, 3.9], [3.15, -7.27, 3.89], [4.97, -4.7, 3.88], [4.07, -2.13, 3.9], [5.88, -7.28, 3.89], [7.71, -4.69, 3.88], [6.81, -2.13, 3.88], [8.61, -7.27, 3.87], [9.55, -5.96, 6.08], [8.66, -3.39, 6.09], [7.74, -0.83, 6.08], [12.28, -5.96, 6.1], [11.37, -3.4, 6.12], [10.48, -0.83, 6.12], [4.07, -5.98, 6.1], [3.19, -3.41, 6.11], [2.27, -0.84, 6.07], [6.83, -5.97, 6.04], [5.91, -3.41, 6.08], [5.02, -0.86, 6.08], [8.67, -7.27, 8.24], [7.8, -4.68, 8.25], [6.9, -2.14, 8.31], [11.36, -7.21, 8.3], [10.46, -4.65, 8.33], [9.6, -2.06, 8.38], [3.16, -7.32, 8.38], [2.32, -4.67, 8.37], [1.44, -2.16, 8.36], [5.94, -7.23, 8.15], [5.0, -4.71, 8.26], [4.17, -2.12, 8.34], [8.79, -3.16, 10.57], [3.4, -3.15, 10.63], [6.16, -1.1, 10.58], [0.47, -1.61, 10.65], [6.89, -6.06, 10.29], [11.92, -7.78, 10.63], [9.51, -6.13, 10.42], [5.57, -8.24, 10.39], [5.97, -3.68, 10.34], [11.78, -4.55, 10.62], [3.68, -6.09, 10.6]], "top_of_the_easiest_route_A": [[2.73, -4.57, 20.08], [2.73, -1.49, 20.02], [5.46, -6.15, 20.09], [5.44, -3.02, 20.08], [8.15, -7.68, 20.03], [8.19, -4.57, 20.08], [8.18, -1.49, 20.02], [10.92, -6.15, 20.09], [10.9, -3.02, 20.08], [2.69, -7.68, 20.03], [3.64, -3.02, 20.58], [6.36, -7.69, 20.55], [6.38, -4.57, 20.77], [6.39, -1.48, 20.67], [9.07, -6.13, 20.8], [9.09, -3.02, 20.58], [11.82, -7.69, 20.55], [11.84, -4.57, 20.77], [0.93, -1.48, 20.67], [3.62, -6.13, 20.8], [1.3, -2.69, 22.59], [3.32, -7.82, 22.62], [2.3, -5.28, 22.69], [4.06, -2.7, 22.7], [6.01, -7.83, 22.69], [5.06, -5.27, 22.64], [6.76, -2.69, 22.59], [8.78, -7.82, 22.62], [7.76, -5.28, 22.69], [9.51, -2.7, 22.7], [11.47, -7.83, 22.69], [10.52, -5.27, 22.64], [2.71, -7.72, 12.61], [2.67, -4.68, 12.56], [2.7, -1.57, 12.57], [5.44, -6.26, 12.61], [5.37, -3.15, 12.63], [8.24, -7.78, 12.51], [8.15, -4.64, 12.57], [8.12, -1.52, 12.59], [10.91, -6.19, 12.56], [10.86, -3.06, 12.53], [3.62, -6.2, 13.19], [3.57, -3.14, 13.2], [6.38, -7.77, 13.18], [6.34, -4.69, 13.2], [6.33, -1.6, 13.24], [9.09, -6.19, 13.17], [9.06, -3.08, 13.16], [11.81, -7.72, 13.22], [11.78, -4.62, 13.17], [0.89, -1.55, 13.19], [0.9, -1.54, 15.07], [3.62, -6.17, 15.08], [3.6, -3.09, 15.08], [6.37, -7.74, 15.06], [6.35, -4.65, 15.08], [6.35, -1.56, 15.1], [9.08, -6.17, 15.06], [9.07, -3.08, 15.06], [11.81, -7.7, 15.09], [11.8, -4.62, 15.06], [4.55, -7.71, 15.66], [4.54, -4.62, 15.68], [4.54, -1.56, 15.68], [7.27, -6.19, 15.67], [7.27, -3.1, 15.67], [10.0, -7.71, 15.67], [9.99, -4.62, 15.66], [10.0, -1.54, 15.67], [12.72, -6.15, 15.68], [1.8, -3.08, 15.67], [1.81, -3.07, 17.56], [4.54, -7.69, 17.55], [4.54, -4.6, 17.58], [4.54, -1.53, 17.57], [7.26, -6.16, 17.57], [7.27, -3.08, 17.56], [10.0, -7.69, 17.56], [9.99, -4.6, 17.57], [10.0, -1.53, 17.56], [12.72, -6.14, 17.57], [2.72, -1.52, 18.13], [5.44, -6.14, 18.18], [5.47, -3.07, 18.18], [8.2, -7.69, 18.16], [8.18, -4.62, 18.18], [8.18, -1.52, 18.12], [10.9, -6.13, 18.18], [10.92, -3.07, 18.18], [2.74, -7.68, 18.15], [2.72, -4.61, 18.18], [11.28, -3.4, 1.69], [10.4, -0.83, 1.71], [12.22, -5.97, 1.67], [3.09, -3.42, 1.66], [2.18, -0.85, 1.7], [4.03, -5.98, 1.7], [5.82, -3.4, 1.69], [4.94, -0.83, 1.7], [6.77, -5.97, 1.67], [8.55, -3.42, 1.66], [7.64, -0.85, 1.7], [9.49, -5.98, 1.7], [10.38, -4.67, 3.89], [9.47, -2.1, 3.91], [11.29, -7.24, 3.9], [2.19, -4.68, 3.9], [1.3, -2.11, 3.9], [3.1, -7.25, 3.9], [4.91, -4.68, 3.88], [4.01, -2.09, 3.9], [5.82, -7.25, 3.91], [7.65, -4.68, 3.89], [6.74, -2.11, 3.88], [8.55, -7.24, 3.89], [9.43, -5.92, 6.12], [8.58, -3.37, 6.1], [7.65, -0.77, 6.06], [12.2, -5.94, 6.1], [11.29, -3.39, 6.12], [10.39, -0.82, 6.1], [4.0, -5.94, 6.13], [3.11, -3.38, 6.1], [2.18, -0.8, 6.1], [6.72, -5.92, 6.1], [5.81, -3.38, 6.08], [4.88, -0.77, 6.1], [8.4, -7.14, 8.36], [7.64, -4.54, 8.34], [6.77, -1.99, 8.08], [11.22, -7.17, 8.25], [10.35, -4.66, 8.37], [9.55, -2.02, 8.39], [3.1, -7.27, 8.33], [2.22, -4.71, 8.41], [1.32, -2.19, 8.36], [5.74, -7.17, 8.37], [4.89, -4.61, 8.32], [3.98, -2.04, 8.32], [8.92, -3.12, 10.59], [3.42, -3.17, 10.64], [7.39, -0.83, 10.3], [0.8, -1.43, 10.64], [6.61, -8.0, 10.63], [12.29, -7.33, 10.5], [9.21, -6.07, 10.59], [3.79, -6.11, 10.6], [6.57, -5.3, 10.57], [11.77, -4.54, 10.65], [5.96, -2.83, 10.22]]}, "notes_on_the_results": {"doubts": ["For Ti as an interstitial, or on a site beside an interstitial Mo atom, at the interface: its highest hop along [-111] moves 6 atoms at once, by 10.2 Å in all, in a cell only 8.2 Å wide, so its barrier may depend on that width.", "For Ti as an interstitial, or on a site beside an interstitial Mo atom, at the interface: its highest hop along [1-12] moves 6 atoms at once, by 10.2 Å in all, in a cell only 8.2 Å wide, so its barrier may depend on that width."]}, "run_times": ["search for forms and paths on the learned potential PET-MAD, 20 runs (127 to 151 atoms): 2 to 3,904 s each on 8 vCPUs (AMD EPYC, Intel Xeon).", "search for forms and paths on the learned potential PET-MAD, 2 runs (149 to 151 atoms): 4,419 to 6,287 s each on 16 vCPUs (AMD EPYC, Intel Xeon).", "force constants on the learned potential PET-MAD, from which DFT's optimiser starts, 15 runs (150 to 151 atoms): 46 to 327 s each on 8 vCPUs (AMD EPYC, Intel Xeon).", "r²SCAN relaxations of forms, paths and saddles in the DFT code, 18 runs (150 to 151 atoms): 16 to 236 s each on one H100.", "r²SCAN single point, with a search for lower electronic states, in the DFT code, 10 runs (127 to 151 atoms): 35 to 48 s each on one H100.", "PBEsol stresses of the perfect crystal, for its lattice, in the DFT code (1 atoms): 5 s on 16 vCPUs (AMD EPYC).", "PBEsol single point, with a search for lower electronic states, in the DFT code, 8 runs (127 to 151 atoms): 21 to 32 s each on one H100.", "RPBE stresses of the perfect crystal, for its lattice, in the DFT code (1 atoms): 4 s on 16 vCPUs (AMD EPYC).", "RPBE single point, with a search for lower electronic states, in the DFT code, 8 runs (127 to 151 atoms): 17 to 26 s each on one H100.", "r²SCAN single point, with a search for lower electronic states, in the DFT code, 7 runs (127 to 150 atoms): 33 to 42 s each on one H200.", "PBEsol single point, with a search for lower electronic states, in the DFT code, 2 runs (128 to 150 atoms): 23 to 24 s each on one H200.", "RPBE single point, with a search for lower electronic states, in the DFT code, 2 runs (128 to 150 atoms): 18 to 21 s each on one H200.", "r²SCAN relaxations of forms, paths and saddles in the DFT code, 8 runs (127 to 128 atoms): 226 to 912 s each on 8 vCPUs (AMD EPYC).", "r²SCAN single point, with a search for lower electronic states, in the DFT code (128 atoms): 265 s on 16 vCPUs (AMD EPYC)."]}